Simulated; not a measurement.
{"formula": "Ca2Rh4ZnSn3", "space_group": "P-4m2", "property": "plasma frequency and Fermi velocity", "method": {"name": "r²SCAN", "program": "The DFT code and BoltzTraP2 26.3.1", "known_error": "In our tests on 28 metals, its plasma frequencies missed the measured ones by 13% in the median and were mostly too high, most of all in the magnets Fe and FeSn, at 1.7 and 2.6 times the measured."}, "notes": ["BoltzTraP2 interpolated the bands from 105 irreducible k-points. The sums over the Fermi surface are at 300 K, without spin–orbit coupling. The plasma frequency is Drude's, unscreened. All electrons are taken to have one mean free path λ, which isn't calculated. Correlations that make electrons heavier are left out."], "structure": {"cell": {"a": 4.381, "c": 10.674}, "sites": [["Ca", "2g", 0, 0.5, 0.2508], ["Rh", "1a", 0, 0, 0], ["Rh", "1b", 0.5, 0.5, 0], ["Rh", "2g", 0, 0.5, 0.6272], ["Zn", "1c", 0.5, 0.5, 0.5], ["Sn", "1d", 0, 0, 0.5], ["Sn", "2g", 0, 0.5, 0.8686]], "relaxed_in": "r²SCAN", "starting_structure": "a calculated one from the Alexandria database"}, "values": {"plasma_frequency_eV": 3.87, "rms_fermi_velocity_1e5_m_per_s": 5.23, "resistivity_times_mean_free_path_1e-16_ohm_m2": 17.7, "lowest_plasma_frequency_eV": 3.37, "highest_plasma_frequency_eV": 4.1, "resistivity_times_mean_free_path_along_best_axis_1e-16_ohm_m2": 15.7, "resistivity_times_mean_free_path_along_worst_axis_1e-16_ohm_m2": 24.0}, "ground_state": {"method": "r²SCAN", "program": "dft", "energy_above_hull_meV_per_atom": 35, "magnetic_order": "none"}, "notes_on_the_results": {"notes": ["The plasma frequency is 4.10 eV in the ab plane and 3.37 along c, with a root mean square of 3.87. On their own k-mesh, these sums have 0.43 states per eV and atom at the Fermi level.", "The resistivity times λ is 15.7 × 10⁻¹⁶ Ω m² in the ab plane and 24.0 along c, with a harmonic mean of 17.7."]}, "run_times": {"this_property": ["r²SCAN single point with band energies (10 atoms, 256 k-points, bands at 50 k-points): 26 s on 4 vCPUs (AMD EPYC).", "r²SCAN single point with band energies, 2 runs (10 atoms, 256 k-points): 16 s (bands at 105 k-points) and 38 s (bands at 320 k-points) on 16 vCPUs (AMD EPYC).", "BoltzTraP2, band interpolation and Boltzmann transport, 2 runs (10 atoms, 9 bands): 5 s (50 irreducible k-points) and 5 s (105 irreducible k-points) on 4 vCPUs (AMD EPYC).", "Together these used 17 vCPU-minutes."]}}